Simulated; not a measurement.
{"formula": "Ba2CuO4", "space_group": "I4/mmm", "property": "electric field gradients and quadrupole couplings", "method": {"name": "r²SCAN", "program": "dft", "known_error": "In our tests on 74 crystals, 83 quadrupole couplings of various elements lay typically 10% from the measured ones, and within 25% four times in five, though small ones can be far off."}, "notes": ["The gradients are for atoms at rest. Vzz is the tensor's principal value of largest size. A coupling is the size of eQVzz/h, for the isotope's tabulated quadrupole moment Q (Stone, IAEA, INDC(NDS)-0833, 2021). A site's number counts its element's sites in the structure's order."], "caution": "Some of these results are doubtful; see the notes after them.", "structure": {"cell": {"a": 4.007, "c": 12.924}, "sites": [["Ba", "4e", 0, 0, 0.3583], ["Cu", "2a", 0, 0, 0], ["O", "4c", 0, 0.5, 0], ["O", "4e", 0, 0, 0.1468]], "relaxed_in": "r²SCAN", "starting_structure": "a calculated one from the Alexandria database"}, "values": {"sites": {"Ba": {"Vzz_1e21_V_per_m2": 2.87, "asymmetry": 0.0, "isotope": "137Ba", "quadrupole_coupling_size_MHz": 16.4, "highest_NQR_line_MHz": 8.18}, "Cu": {"Vzz_1e21_V_per_m2": 1.98, "asymmetry": 0.0, "Vzz_axis": "along c (towards a neighbouring O)", "isotope": "63Cu", "quadrupole_coupling_size_MHz": 10.5, "highest_NQR_line_MHz": 5.27}, "O1": {"Vzz_1e21_V_per_m2": 20.9, "asymmetry": 0.15, "isotope": "17O", "quadrupole_coupling_size_MHz": 12.9, "highest_NQR_line_MHz": 3.86}, "O2": {"Vzz_1e21_V_per_m2": 13.2, "asymmetry": 0.0, "isotope": "17O", "quadrupole_coupling_size_MHz": 8.15, "highest_NQR_line_MHz": 2.44}}}, "ground_state": {"method": "r²SCAN", "program": "dft", "energy_above_hull_meV_per_atom": 64, "magnetic_order": "none"}, "notes_on_the_results": {"notes": ["At Cu, a coarser mesh of k-points changes the gradient by 13%.", "By Löwdin's projections, Cu's d orbitals hold 9.06 electrons, and dxy + dx²−y² − (dxz + dyz)/2 − dz² is +0.19, with z along the axis of Vzz. These counts move charge from anions to cations, so they compare only between sites with like neighbours, and to about 0.03 electron. A positive imbalance makes Vzz more positive, but uneven p orbitals, which aren't counted, often outweigh it.", "At Ba, O1 and O2, a coarser mesh of k-points may change the gradient by up to a quarter, or by 0.04 × 10²¹ V/m² where it is small.", "The remaining notes are on the crystal's structure and ground state.", "By the formula's charges, there are holes on its Cu or its anions, which r²SCAN may spread too far. So the real crystal may have moments or a gap, as most other salts with such holes do in our calculations."]}, "run_times": {"this_property": ["r²SCAN single point with electric field gradients (7 atoms, 4,000 k-points): 9 s on 16 vCPUs (AMD EPYC).", "r²SCAN single point with electric field gradients (7 atoms, 1,944 k-points): 17 s on 4 vCPUs (AMD EPYC).", "r²SCAN single point (7 atoms, 864 k-points): 10 s on 4 vCPUs (AMD EPYC).", "Together these used 4.2 vCPU-minutes."]}}